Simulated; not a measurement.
{"series": "on α-cristobalite SiO₂(101) with 4.9 single silanols per nm²: first GaL₃ binds at O–H and loses L as HL; then H₂O replaces the grafted group's L with OH, releasing HL; and in this step H₂O replaces the grafted group's L with OH, releasing HL", "what_changes": "the ligand L", "about": "These values are gathered from the members' own records, and the series may have further members that aren't given here. A pair of members is compared in the methods that have both. The methods disagree on it if two put it in opposite orders, each by more than any stated margin, and it's otherwise too close to tell if one is within that margin. Signs are counted likewise. A percentage is null where the mean size is within the margin. Agreement between methods doesn't show that they're right.", "quantities": [{"quantity": "the barrier from the lowest earlier minimum on the surface to the saddle, in eV", "methods_and_checks": ["Plane-wave PAW DFT on slabs in VASP 6.6.1, with no zero-point terms. A learned potential proposed the structures, r²SCAN+rVV10 converged them, and any other method is a single point on those. This sort of step missed our check against measurements. Against 4 measured apparent activation energies, of silanes with silica's OH and of water with Al–CH₃, with zero-point terms added, r²SCAN+rVV10 was off by 0.27 eV on average (31% of their mean size), and too low in 2. On the same structures the error was 0.26 eV (30%) in HSE06-D3(BJ), 0.28 eV (33%) in rev-vdW-DF2, 0.48 eV (56%) in RPBE. Of 5 differences over 0.3 eV between those cases, r²SCAN+rVV10 had the right sign in 3, and was off by 0.45 eV (55%) on average. One reference was measured in supercritical CO₂, and one is our slope through two measured rates. No barrier of a metal precursor, or on a nitride, was checked. As a rough test of energies, one molecule's ligand exchanges in r²SCAN+rVV10 released this share of a whole cycle's measured heat, which includes the film's condensation: 72% for Al₂O₃. These checks, and any counts of repeated searches, are from calculations in our DFT code, another code. On our DFT code's structures for 81 cases, VASP's barriers and energies differed from that code's by a mean 0.016 eV in r²SCAN+rVV10 (1.4% of their mean size), by 0.009 eV or less in HSE06-D3(BJ) and RPBE (under 1%), and by 0.031 eV in rev-vdW-DF2 (3%). In the 38 quickest of 64 cases that were repeated whole, r²SCAN+rVV10's values differed by a median 0.013 eV (1%). But three of those searches ended with another path or site, and had values up to fourfold, or 1.5 eV, apart. RPBE has no dispersion term, so can put a state that dispersion binds, as it does a large adsorbed molecule, far too high. The methods' agreement is therefore also counted without it. A value “on a cluster” is a hybrid's on the slab, corrected to the named method on a cluster that is cut from it, and so isn't independent of that hybrid's."], "members": [{"member": "Et", "note": "Its own record lists a doubt.", "r²SCAN+rVV10": 1.87, "CCSD(T) on a cluster": 2.12, "HSE06-D3(BJ)": 1.97, "rev-vdW-DF2": 1.83, "RPBE": 2.04, "ωB97M-V on a cluster": 2.1}, {"member": "Me", "r²SCAN+rVV10": 1.87, "CCSD(T) on a cluster": 2.08, "HSE06-D3(BJ)": 1.93, "rev-vdW-DF2": 1.81, "RPBE": 1.89, "ωB97M-V on a cluster": 2.08}], "agreement": {"margin": 0.03, "all methods but CCSD(T) on a cluster and RPBE and ωB97M-V on a cluster": {"on_each_member's_sign": {"agree": 2, "disagree": 0}, "on_each_pair's_order": {"agree": 0, "disagree": 0, "too_close_to_tell": 1}}, "all methods": {"on_each_member's_sign": {"agree": 2, "disagree": 0}, "on_each_pair's_order": {"agree": 0, "disagree": 0, "too_close_to_tell": 1}}, "HSE06-D3(BJ) against r²SCAN+rVV10": {"on_each_member's_sign": {"agree": 2, "disagree": 0}, "on_each_pair's_order": {"agree": 0, "disagree": 0, "too_close_to_tell": 1}, "mean_difference": 0.08, "mean_absolute_difference_as_percent_of_the_mean_size": 4.3, "mean_absolute_difference_in_changes_between_members_as_percent_of_their_mean_size": null}, "rev-vdW-DF2 against r²SCAN+rVV10": {"on_each_member's_sign": {"agree": 2, "disagree": 0}, "on_each_pair's_order": {"agree": 0, "disagree": 0, "too_close_to_tell": 1}, "mean_difference": -0.05, "mean_absolute_difference_as_percent_of_the_mean_size": 2.7, "mean_absolute_difference_in_changes_between_members_as_percent_of_their_mean_size": null}, "CCSD(T) on a cluster against r²SCAN+rVV10": {"on_each_member's_sign": {"agree": 2, "disagree": 0}, "on_each_pair's_order": {"agree": 0, "disagree": 0, "too_close_to_tell": 1}, "mean_difference": 0.23, "mean_absolute_difference_as_percent_of_the_mean_size": 12.3, "mean_absolute_difference_in_changes_between_members_as_percent_of_their_mean_size": null}, "RPBE against r²SCAN+rVV10": {"on_each_member's_sign": {"agree": 2, "disagree": 0}, "on_each_pair's_order": {"agree": 0, "disagree": 0, "too_close_to_tell": 1}, "mean_difference": 0.095, "mean_absolute_difference_as_percent_of_the_mean_size": 5.1, "mean_absolute_difference_in_changes_between_members_as_percent_of_their_mean_size": null}, "ωB97M-V on a cluster against r²SCAN+rVV10": {"on_each_member's_sign": {"agree": 2, "disagree": 0}, "on_each_pair's_order": {"agree": 0, "disagree": 0, "too_close_to_tell": 1}, "mean_difference": 0.22, "mean_absolute_difference_as_percent_of_the_mean_size": 11.8, "mean_absolute_difference_in_changes_between_members_as_percent_of_their_mean_size": null}}}, {"quantity": "the largest rise on the whole way from the reactants to the products, any desorption included, in eV", "methods_and_checks": ["Plane-wave PAW DFT on slabs in VASP 6.6.1, with no zero-point terms. A learned potential proposed the structures, r²SCAN+rVV10 converged them, and any other method is a single point on those. This sort of step missed our check against measurements. Against 4 measured apparent activation energies, of silanes with silica's OH and of water with Al–CH₃, with zero-point terms added, r²SCAN+rVV10 was off by 0.27 eV on average (31% of their mean size), and too low in 2. On the same structures the error was 0.26 eV (30%) in HSE06-D3(BJ), 0.28 eV (33%) in rev-vdW-DF2, 0.48 eV (56%) in RPBE. Of 5 differences over 0.3 eV between those cases, r²SCAN+rVV10 had the right sign in 3, and was off by 0.45 eV (55%) on average. One reference was measured in supercritical CO₂, and one is our slope through two measured rates. No barrier of a metal precursor, or on a nitride, was checked. As a rough test of energies, one molecule's ligand exchanges in r²SCAN+rVV10 released this share of a whole cycle's measured heat, which includes the film's condensation: 72% for Al₂O₃. These checks, and any counts of repeated searches, are from calculations in our DFT code, another code. On our DFT code's structures for 81 cases, VASP's barriers and energies differed from that code's by a mean 0.016 eV in r²SCAN+rVV10 (1.4% of their mean size), by 0.009 eV or less in HSE06-D3(BJ) and RPBE (under 1%), and by 0.031 eV in rev-vdW-DF2 (3%). In the 38 quickest of 64 cases that were repeated whole, r²SCAN+rVV10's values differed by a median 0.013 eV (1%). But three of those searches ended with another path or site, and had values up to fourfold, or 1.5 eV, apart. RPBE has no dispersion term, so can put a state that dispersion binds, as it does a large adsorbed molecule, far too high. The methods' agreement is therefore also counted without it. A value “on a cluster” is a hybrid's on the slab, corrected to the named method on a cluster that is cut from it, and so isn't independent of that hybrid's."], "members": [{"member": "Et", "note": "Its own record lists a doubt.", "r²SCAN+rVV10": 1.87, "CCSD(T) on a cluster": 2.12, "HSE06-D3(BJ)": 1.97, "rev-vdW-DF2": 1.83, "RPBE": 2.04, "ωB97M-V on a cluster": 2.1}, {"member": "Me", "r²SCAN+rVV10": 1.87, "CCSD(T) on a cluster": 2.08, "HSE06-D3(BJ)": 1.93, "rev-vdW-DF2": 1.81, "RPBE": 1.89, "ωB97M-V on a cluster": 2.08}], "agreement": {"margin": 0.03, "all methods but CCSD(T) on a cluster and RPBE and ωB97M-V on a cluster": {"on_each_member's_sign": {"agree": 2, "disagree": 0}, "on_each_pair's_order": {"agree": 0, "disagree": 0, "too_close_to_tell": 1}}, "all methods": {"on_each_member's_sign": {"agree": 2, "disagree": 0}, "on_each_pair's_order": {"agree": 0, "disagree": 0, "too_close_to_tell": 1}}, "HSE06-D3(BJ) against r²SCAN+rVV10": {"on_each_member's_sign": {"agree": 2, "disagree": 0}, "on_each_pair's_order": {"agree": 0, "disagree": 0, "too_close_to_tell": 1}, "mean_difference": 0.08, "mean_absolute_difference_as_percent_of_the_mean_size": 4.3, "mean_absolute_difference_in_changes_between_members_as_percent_of_their_mean_size": null}, "rev-vdW-DF2 against r²SCAN+rVV10": {"on_each_member's_sign": {"agree": 2, "disagree": 0}, "on_each_pair's_order": {"agree": 0, "disagree": 0, "too_close_to_tell": 1}, "mean_difference": -0.05, "mean_absolute_difference_as_percent_of_the_mean_size": 2.7, "mean_absolute_difference_in_changes_between_members_as_percent_of_their_mean_size": null}, "CCSD(T) on a cluster against r²SCAN+rVV10": {"on_each_member's_sign": {"agree": 2, "disagree": 0}, "on_each_pair's_order": {"agree": 0, "disagree": 0, "too_close_to_tell": 1}, "mean_difference": 0.23, "mean_absolute_difference_as_percent_of_the_mean_size": 12.3, "mean_absolute_difference_in_changes_between_members_as_percent_of_their_mean_size": null}, "RPBE against r²SCAN+rVV10": {"on_each_member's_sign": {"agree": 2, "disagree": 0}, "on_each_pair's_order": {"agree": 0, "disagree": 0, "too_close_to_tell": 1}, "mean_difference": 0.095, "mean_absolute_difference_as_percent_of_the_mean_size": 5.1, "mean_absolute_difference_in_changes_between_members_as_percent_of_their_mean_size": null}, "ωB97M-V on a cluster against r²SCAN+rVV10": {"on_each_member's_sign": {"agree": 2, "disagree": 0}, "on_each_pair's_order": {"agree": 0, "disagree": 0, "too_close_to_tell": 1}, "mean_difference": 0.22, "mean_absolute_difference_as_percent_of_the_mean_size": 11.8, "mean_absolute_difference_in_changes_between_members_as_percent_of_their_mean_size": null}}}, {"quantity": "the saddle's energy from the gas, in eV", "methods_and_checks": ["Plane-wave PAW DFT on slabs in VASP 6.6.1, with no zero-point terms. A learned potential proposed the structures, r²SCAN+rVV10 converged them, and any other method is a single point on those. This sort of step missed our check against measurements. Against 4 measured apparent activation energies, of silanes with silica's OH and of water with Al–CH₃, with zero-point terms added, r²SCAN+rVV10 was off by 0.27 eV on average (31% of their mean size), and too low in 2. On the same structures the error was 0.26 eV (30%) in HSE06-D3(BJ), 0.28 eV (33%) in rev-vdW-DF2, 0.48 eV (56%) in RPBE. Of 5 differences over 0.3 eV between those cases, r²SCAN+rVV10 had the right sign in 3, and was off by 0.45 eV (55%) on average. One reference was measured in supercritical CO₂, and one is our slope through two measured rates. No barrier of a metal precursor, or on a nitride, was checked. As a rough test of energies, one molecule's ligand exchanges in r²SCAN+rVV10 released this share of a whole cycle's measured heat, which includes the film's condensation: 72% for Al₂O₃. These checks, and any counts of repeated searches, are from calculations in our DFT code, another code. On our DFT code's structures for 81 cases, VASP's barriers and energies differed from that code's by a mean 0.016 eV in r²SCAN+rVV10 (1.4% of their mean size), by 0.009 eV or less in HSE06-D3(BJ) and RPBE (under 1%), and by 0.031 eV in rev-vdW-DF2 (3%). In the 38 quickest of 64 cases that were repeated whole, r²SCAN+rVV10's values differed by a median 0.013 eV (1%). But three of those searches ended with another path or site, and had values up to fourfold, or 1.5 eV, apart. RPBE has no dispersion term, so can put a state that dispersion binds, as it does a large adsorbed molecule, far too high. The methods' agreement is therefore also counted without it. A value “on a cluster” is a hybrid's on the slab, corrected to the named method on a cluster that is cut from it, and so isn't independent of that hybrid's."], "members": [{"member": "Et", "note": "Its own record lists a doubt.", "r²SCAN+rVV10": 0.84, "CCSD(T) on a cluster": 1.16, "HSE06-D3(BJ)": 0.97, "rev-vdW-DF2": 0.91, "RPBE": 1.37, "ωB97M-V on a cluster": 1.12}, {"member": "Me", "r²SCAN+rVV10": 0.84, "CCSD(T) on a cluster": 1.15, "HSE06-D3(BJ)": 0.94, "rev-vdW-DF2": 0.9, "RPBE": 1.25, "ωB97M-V on a cluster": 1.11}], "agreement": {"margin": 0.03, "all methods but CCSD(T) on a cluster and RPBE and ωB97M-V on a cluster": {"on_each_member's_sign": {"agree": 2, "disagree": 0}, "on_each_pair's_order": {"agree": 0, "disagree": 0, "too_close_to_tell": 1}}, "all methods": {"on_each_member's_sign": {"agree": 2, "disagree": 0}, "on_each_pair's_order": {"agree": 0, "disagree": 0, "too_close_to_tell": 1}}, "HSE06-D3(BJ) against r²SCAN+rVV10": {"on_each_member's_sign": {"agree": 2, "disagree": 0}, "on_each_pair's_order": {"agree": 0, "disagree": 0, "too_close_to_tell": 1}, "mean_difference": 0.115, "mean_absolute_difference_as_percent_of_the_mean_size": 13.7, "mean_absolute_difference_in_changes_between_members_as_percent_of_their_mean_size": null}, "rev-vdW-DF2 against r²SCAN+rVV10": {"on_each_member's_sign": {"agree": 2, "disagree": 0}, "on_each_pair's_order": {"agree": 0, "disagree": 0, "too_close_to_tell": 1}, "mean_difference": 0.065, "mean_absolute_difference_as_percent_of_the_mean_size": 7.7, "mean_absolute_difference_in_changes_between_members_as_percent_of_their_mean_size": null}, "CCSD(T) on a cluster against r²SCAN+rVV10": {"on_each_member's_sign": {"agree": 2, "disagree": 0}, "on_each_pair's_order": {"agree": 0, "disagree": 0, "too_close_to_tell": 1}, "mean_difference": 0.315, "mean_absolute_difference_as_percent_of_the_mean_size": 37.5, "mean_absolute_difference_in_changes_between_members_as_percent_of_their_mean_size": null}, "RPBE against r²SCAN+rVV10": {"on_each_member's_sign": {"agree": 2, "disagree": 0}, "on_each_pair's_order": {"agree": 0, "disagree": 0, "too_close_to_tell": 1}, "mean_difference": 0.47, "mean_absolute_difference_as_percent_of_the_mean_size": 56.0, "mean_absolute_difference_in_changes_between_members_as_percent_of_their_mean_size": null}, "ωB97M-V on a cluster against r²SCAN+rVV10": {"on_each_member's_sign": {"agree": 2, "disagree": 0}, "on_each_pair's_order": {"agree": 0, "disagree": 0, "too_close_to_tell": 1}, "mean_difference": 0.275, "mean_absolute_difference_as_percent_of_the_mean_size": 32.7, "mean_absolute_difference_in_changes_between_members_as_percent_of_their_mean_size": null}}}, {"quantity": "the adsorption energy, in eV", "methods_and_checks": ["Plane-wave PAW DFT on slabs in VASP 6.6.1, with no zero-point terms. A learned potential proposed the structures, r²SCAN+rVV10 converged them, and any other method is a single point on those. This sort of step missed our check against measurements. Against 4 measured apparent activation energies, of silanes with silica's OH and of water with Al–CH₃, with zero-point terms added, r²SCAN+rVV10 was off by 0.27 eV on average (31% of their mean size), and too low in 2. On the same structures the error was 0.26 eV (30%) in HSE06-D3(BJ), 0.28 eV (33%) in rev-vdW-DF2, 0.48 eV (56%) in RPBE. Of 5 differences over 0.3 eV between those cases, r²SCAN+rVV10 had the right sign in 3, and was off by 0.45 eV (55%) on average. One reference was measured in supercritical CO₂, and one is our slope through two measured rates. No barrier of a metal precursor, or on a nitride, was checked. As a rough test of energies, one molecule's ligand exchanges in r²SCAN+rVV10 released this share of a whole cycle's measured heat, which includes the film's condensation: 72% for Al₂O₃. These checks, and any counts of repeated searches, are from calculations in our DFT code, another code. On our DFT code's structures for 81 cases, VASP's barriers and energies differed from that code's by a mean 0.016 eV in r²SCAN+rVV10 (1.4% of their mean size), by 0.009 eV or less in HSE06-D3(BJ) and RPBE (under 1%), and by 0.031 eV in rev-vdW-DF2 (3%). In the 38 quickest of 64 cases that were repeated whole, r²SCAN+rVV10's values differed by a median 0.013 eV (1%). But three of those searches ended with another path or site, and had values up to fourfold, or 1.5 eV, apart. RPBE has no dispersion term, so can put a state that dispersion binds, as it does a large adsorbed molecule, far too high. The methods' agreement is therefore also counted without it. A value “on a cluster” is a hybrid's on the slab, corrected to the named method on a cluster that is cut from it, and so isn't independent of that hybrid's."], "members": [{"member": "Et", "note": "Its own record lists a doubt. In its adsorbed state a bond of the surface's own has already changed.", "r²SCAN+rVV10": -1.02, "CCSD(T) on a cluster": -0.96, "HSE06-D3(BJ)": -1.0, "rev-vdW-DF2": -0.92, "RPBE": -0.68, "ωB97M-V on a cluster": -0.99}, {"member": "Me", "note": "In its adsorbed state a bond of the surface's own has already changed.", "r²SCAN+rVV10": -1.03, "CCSD(T) on a cluster": -0.93, "HSE06-D3(BJ)": -0.98, "rev-vdW-DF2": -0.91, "RPBE": -0.63, "ωB97M-V on a cluster": -0.97}], "agreement": {"margin": 0.03, "all methods but CCSD(T) on a cluster and RPBE and ωB97M-V on a cluster": {"on_each_member's_sign": {"agree": 2, "disagree": 0}, "on_each_pair's_order": {"agree": 0, "disagree": 0, "too_close_to_tell": 1}}, "all methods": {"on_each_member's_sign": {"agree": 2, "disagree": 0}, "on_each_pair's_order": {"agree": 0, "disagree": 0, "too_close_to_tell": 1}}, "HSE06-D3(BJ) against r²SCAN+rVV10": {"on_each_member's_sign": {"agree": 2, "disagree": 0}, "on_each_pair's_order": {"agree": 0, "disagree": 0, "too_close_to_tell": 1}, "mean_difference": 0.035, "mean_absolute_difference_as_percent_of_the_mean_size": 3.4, "mean_absolute_difference_in_changes_between_members_as_percent_of_their_mean_size": null}, "rev-vdW-DF2 against r²SCAN+rVV10": {"on_each_member's_sign": {"agree": 2, "disagree": 0}, "on_each_pair's_order": {"agree": 0, "disagree": 0, "too_close_to_tell": 1}, "mean_difference": 0.11, "mean_absolute_difference_as_percent_of_the_mean_size": 10.7, "mean_absolute_difference_in_changes_between_members_as_percent_of_their_mean_size": null}, "CCSD(T) on a cluster against r²SCAN+rVV10": {"on_each_member's_sign": {"agree": 2, "disagree": 0}, "on_each_pair's_order": {"agree": 0, "disagree": 0, "too_close_to_tell": 1}, "mean_difference": 0.08, "mean_absolute_difference_as_percent_of_the_mean_size": 7.8, "mean_absolute_difference_in_changes_between_members_as_percent_of_their_mean_size": null}, "RPBE against r²SCAN+rVV10": {"on_each_member's_sign": {"agree": 2, "disagree": 0}, "on_each_pair's_order": {"agree": 0, "disagree": 0, "too_close_to_tell": 1}, "mean_difference": 0.37, "mean_absolute_difference_as_percent_of_the_mean_size": 36.1, "mean_absolute_difference_in_changes_between_members_as_percent_of_their_mean_size": null}, "ωB97M-V on a cluster against r²SCAN+rVV10": {"on_each_member's_sign": {"agree": 2, "disagree": 0}, "on_each_pair's_order": {"agree": 0, "disagree": 0, "too_close_to_tell": 1}, "mean_difference": 0.045, "mean_absolute_difference_as_percent_of_the_mean_size": 4.4, "mean_absolute_difference_in_changes_between_members_as_percent_of_their_mean_size": null}}}, {"quantity": "the reaction energy, in eV", "methods_and_checks": ["Plane-wave PAW DFT on slabs in VASP 6.6.1, with no zero-point terms. A learned potential proposed the structures, r²SCAN+rVV10 converged them, and any other method is a single point on those. This sort of step missed our check against measurements. Against 4 measured apparent activation energies, of silanes with silica's OH and of water with Al–CH₃, with zero-point terms added, r²SCAN+rVV10 was off by 0.27 eV on average (31% of their mean size), and too low in 2. On the same structures the error was 0.26 eV (30%) in HSE06-D3(BJ), 0.28 eV (33%) in rev-vdW-DF2, 0.48 eV (56%) in RPBE. Of 5 differences over 0.3 eV between those cases, r²SCAN+rVV10 had the right sign in 3, and was off by 0.45 eV (55%) on average. One reference was measured in supercritical CO₂, and one is our slope through two measured rates. No barrier of a metal precursor, or on a nitride, was checked. As a rough test of energies, one molecule's ligand exchanges in r²SCAN+rVV10 released this share of a whole cycle's measured heat, which includes the film's condensation: 72% for Al₂O₃. These checks, and any counts of repeated searches, are from calculations in our DFT code, another code. On our DFT code's structures for 81 cases, VASP's barriers and energies differed from that code's by a mean 0.016 eV in r²SCAN+rVV10 (1.4% of their mean size), by 0.009 eV or less in HSE06-D3(BJ) and RPBE (under 1%), and by 0.031 eV in rev-vdW-DF2 (3%). In the 38 quickest of 64 cases that were repeated whole, r²SCAN+rVV10's values differed by a median 0.013 eV (1%). But three of those searches ended with another path or site, and had values up to fourfold, or 1.5 eV, apart. RPBE has no dispersion term, so can put a state that dispersion binds, as it does a large adsorbed molecule, far too high. The methods' agreement is therefore also counted without it. A value “on a cluster” is a hybrid's on the slab, corrected to the named method on a cluster that is cut from it, and so isn't independent of that hybrid's."], "members": [{"member": "Et", "note": "Its own record lists a doubt.", "r²SCAN+rVV10": -0.61, "HSE06-D3(BJ)": -0.52, "rev-vdW-DF2": -0.49, "RPBE": -0.62}, {"member": "Me", "r²SCAN+rVV10": -0.61, "HSE06-D3(BJ)": -0.51, "rev-vdW-DF2": -0.5, "RPBE": -0.45}], "agreement": {"margin": 0.03, "all methods but RPBE": {"on_each_member's_sign": {"agree": 2, "disagree": 0}, "on_each_pair's_order": {"agree": 0, "disagree": 0, "too_close_to_tell": 1}}, "all methods": {"on_each_member's_sign": {"agree": 2, "disagree": 0}, "on_each_pair's_order": {"agree": 0, "disagree": 0, "too_close_to_tell": 1}}, "HSE06-D3(BJ) against r²SCAN+rVV10": {"on_each_member's_sign": {"agree": 2, "disagree": 0}, "on_each_pair's_order": {"agree": 0, "disagree": 0, "too_close_to_tell": 1}, "mean_difference": 0.095, "mean_absolute_difference_as_percent_of_the_mean_size": 15.6, "mean_absolute_difference_in_changes_between_members_as_percent_of_their_mean_size": null}, "rev-vdW-DF2 against r²SCAN+rVV10": {"on_each_member's_sign": {"agree": 2, "disagree": 0}, "on_each_pair's_order": {"agree": 0, "disagree": 0, "too_close_to_tell": 1}, "mean_difference": 0.115, "mean_absolute_difference_as_percent_of_the_mean_size": 18.9, "mean_absolute_difference_in_changes_between_members_as_percent_of_their_mean_size": null}, "RPBE against r²SCAN+rVV10": {"on_each_member's_sign": {"agree": 2, "disagree": 0}, "on_each_pair's_order": {"agree": 0, "disagree": 0, "too_close_to_tell": 1}, "mean_difference": 0.075, "mean_absolute_difference_as_percent_of_the_mean_size": 13.9, "mean_absolute_difference_in_changes_between_members_as_percent_of_their_mean_size": null}}}]}